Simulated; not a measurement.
{"formula": "NbV2MoTe8", "space_group": "Pmm2", "property": "orbital make-up of the electronic states", "method": {"name": "r²SCAN+rVV10, with Löwdin's projections of the states", "program": "our DFT code", "known_error": "In our tests on 61 crystals, our DFT code and VASP agreed within 0.05 eV on a centre and 1 point on a share nine times in ten, but another choice of orbitals often changes a share by 10 to 60% of itself, and typically moves a centre by 0.1 eV, or by 0.3 for an early metal's d and 0.7 for a metal's p."}, "notes": ["Our DFT code projects the states on free atoms' orbitals, made orthogonal by Löwdin's method, and our own script averages over energy, so counts and shares are approximate.", "A shell's centre is the mean energy of the middle 80% of its filled states, over all its element's atoms, and its marks are the means around their 10% and 90% points. Its count includes its share of the bonds, so a formally empty shell has one too.", "Energies are from the Fermi level, and states are counted down to −17 eV. A shell may have gaps between its marks, so its centre is a mean and needn't be a level. Weight in a distant band can pull a mark far out, and the centre too.", "Densities of states are of both spins, and are converged to about 5%, except beside narrow peaks and in dips. Those at the Fermi level are averaged over about 0.1 eV, so beside a steep edge they take in its tail.", "The rest of the states lies in shells that aren't named, such as most elements' outer s, or in no orbital, as between the atoms. Most metals' empty p shells aren't projected on, so their neighbours' counts and shares take in part of that weight.", "These states are calculated without spin–orbit coupling, which would split Te 5p.", "The remaining notes are on the crystal's structure and ground state.", "r²SCAN+rVV10 can give a metal moments that are too large, or that the real one lacks, and can choose the wrong order."], "caution": "The crystal's structure or ground state is in some doubt; see the notes after the results.", "values": {"filled_shells": {"Nb 4d": {"electrons_per_atom": 4.3, "centre_eV": -2.19, "lower_mark_eV": null, "upper_mark_eV": -0.4}, "V 3d": {"electrons_per_atom": 3.9, "centre_eV": -1.8, "lower_mark_eV": -4.6, "upper_mark_eV": -0.7}, "Mo 4d": {"electrons_per_atom": 5.4, "centre_eV": -2.17, "lower_mark_eV": -5.8, "upper_mark_eV": -0.4}, "Te 5s": {"electrons_per_atom": 1.8, "centre_eV": -11.2, "lower_mark_eV": -12.3, "upper_mark_eV": -7.4}, "Te 5p": {"electrons_per_atom": 4.2, "centre_eV": -2.85, "lower_mark_eV": -4.9, "upper_mark_eV": -0.9}}, "states_at_the_fermi_level_per_eV_per_atom": 0.29, "mean_states_per_eV_per_atom_in_ranges_from_the_fermi_level": {"−1.5 to 0 eV": 0.91, "−0.3 to 0 eV": 0.29, "0 to 0.3 eV": 0.32, "0 to 1.5 eV": 0.45}, "shares_at_the_fermi_level_percent": {"Te 5p": 34, "Nb 4d": 25, "Mo 4d": 21, "V 3d": 15, "Te 5s": 1, "the rest": 3}, "states_at_the_fermi_level_per_eV_per_atom_of_its_element": {"Nb 4d": 0.88, "V 3d": 0.27, "Mo 4d": 0.72, "Te 5s": 0.006, "Te 5p": 0.15}}, "structure": {"cell": {"a": 3.62, "b": 13.868, "c": 6.266}, "sites": [["Nb", "1a", 0, 0, 0], ["V", "1b", 0, 0.5, 0.3436], ["V", "1d", 0.5, 0.5, 0.8437], ["Mo", "1c", 0.5, 0, 0.5213], ["Te", "2g", 0, 0.1265, 0.3486], ["Te", "2g", 0, 0.3756, 0.0105], ["Te", "2h", 0.5, 0.1339, 0.8407], ["Te", "2h", 0.5, 0.3756, 0.51]], "relaxed_in": "r²SCAN+rVV10", "starting_structure": "a calculated one, made by putting other elements into a structure from the Materials Project or the Crystallography Open Database and relaxing it with the learned potential PET-OMat"}, "ground_state": {"method": "r²SCAN+rVV10", "program": "our DFT code", "energy_above_hull_meV_per_atom": 76, "magnetic_order": "ferrimagnetic", "kind_of_order_is_decided_in_this_method": false}, "notes_on_the_results": {"notes": ["Part of Nb 4d lies far down, among the s bands, which pull its lower mark down to −6.7 eV, so that isn't given as a value.", "Within 1.5 eV of the Fermi level the density of states, per eV and atom and averaged over about 0.1 eV, is highest (1.39) at −1.20 eV. It stays above half of that from −2.88 to −0.48 eV, which reaches beyond those 1.5 eV. Within 1.5 eV of the Fermi level it is lowest (0.23) at +1.05 eV.", "The remaining notes are on the crystal's structure and ground state.", "The magnetic order is undecided, since the lowest states are too close to rank with confidence."]}, "run_times": {"this_property": ["Our DFT code, r²SCAN+rVV10 single point with density of states, 2 runs (12 atoms, 990-point k-mesh for the density of states, spin-polarised): 5.4 min (540 k-points) and 9.5 min (180 k-points) on 16 vCPUs (AMD EPYC)."]}}